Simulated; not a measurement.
{"formula": "RbTmS2", "space_group": "R-3m", "property": "Raman spectrum", "method": {"name": "harmonic modes at Γ, from force constants by displacements in r²SCAN+rVV10, and Born charges and Raman tensors by perturbation theory in r²SCAN, with Placzek's formula for a powder's areas at 532 nm and 300 K, off resonance", "program": "Our DFT code for the Raman tensors, 0.2.0 for the vibrations, the Born charges and the permittivity for the crystal's structure, with our own scripts for the modes, their symmetries and their areas", "known_error": "In our tests on 40 insulators, half of 110 measured Raman lines were met within 1.4%, and nine in ten within 7%; the line of largest area was the one that is measured strongest in 8 of 10 crystals (whose spectra we took from memory), and no efficiency was set against a measured one."}, "notes": ["Strongest means of largest area. Widths aren't calculated, and a narrow line may stand taller.", "Only a few kinds of bond are examined in naming a mode's motion, so it may also stretch others.", "Our tests of these vibrations against measurement had no crystal with a partly filled 4f shell in the core.", "The remaining notes are on the crystal's structure and ground state.", "Tm is calculated as trivalent, with its 4f electrons held in the core, so their moment and levels are left out. Its PAW file is pslibrary's, regenerated with an added f projector that was set by agreement with VASP.", "Tm's empty 4f level may really lie below the conduction band, and narrow the gap.", "The gap in r²SCAN+rVV10 is usually too narrow, unless a real 4f level lies inside it."], "values": {"lines_allowed_by_symmetry": 2, "strongest_line_cm-1": 221, "strongest_line_percent_of_area": 85, "strongest_line_efficiency_1e-9_per_cm_per_sr": null, "total_efficiency_1e-9_per_cm_per_sr": null, "lines": [{"frequency_cm-1": 221, "symmetry": "Eg", "area_percent_of_strongest": 100, "kinetic_energy_and_motion": "S 100%; stretches Tm–S"}, {"frequency_cm-1": 287, "symmetry": "A1g", "area_percent_of_strongest": 17, "kinetic_energy_and_motion": "S 100%"}], "optical_modes_by_where_symmetry_allows_them": {"Raman": "A1g + Eg", "infrared": "2A2u + 2Eu"}, "mean_electronic_permittivity": 4.48}, "structure": {"cell": {"a": 3.978, "c": 22.794}, "sites": [["Rb", "3a", 0, 0, 0], ["Tm", "3b", 0, 0, 0.5], ["S", "6c", 0, 0, 0.2304]], "relaxed_in": "r²SCAN+rVV10", "starting_structure": "a measured one from the Crystallography Open Database"}, "ground_state": {"method": "r²SCAN+rVV10", "program": "our DFT code", "energy_above_hull_meV_per_atom": 0, "magnetic_order_without_4f_moments": "none"}, "notes_on_the_results": {"notes": ["A separate calculation of its harmonic spectrum, by frozen waves, found no imaginary mode at its own wavevectors.", "The structure was relaxed with older ones. The vibrations, the Born charges and the permittivity have the older ones too. That build's file for Tm also holds the 4f electrons in the core, which may make the lines too weak, so their efficiencies have no value. It would give slightly different vibrations and structure, which could change the weaker lines' areas, but all the values are for the printed structure."]}, "run_times": {"this_property": ["Our DFT code, r²SCAN+rVV10 finite-difference Γ-point phonons with their ground state (4 atoms, 100 k-points): 3.4 min on 4 vCPUs (AMD EPYC).", "Our DFT code, r²SCAN DFPT permittivity and Born charges with their ground state (4 atoms, 100 k-points, 240-point k-mesh for the field's response in a reduced basis, 1,920-point k-mesh for the sum of the electric susceptibility): 2.4 min on 4 vCPUs (AMD EPYC).", "Our DFT code, r²SCAN DFPT Raman tensors and χ⁽²⁾ with their ground state (4 atoms, 4×4×4 k-mesh, further k-points of its own for the field's response): 44 s on 16 vCPUs (Intel Xeon).", "Together these used 35 vCPU-minutes."]}}